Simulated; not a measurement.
{"formula": "Ra2MnBr6", "space_group": "P2_1/c", "property": "relaxed structure and formation energy", "method": {"name": "r²SCAN+U+rVV10 (U = 1.7 eV on Mn)", "program": "dft", "known_error": "On oxides and halides with a U in our tests, it missed measured formation enthalpies by 0.03 eV per atom and volumes by 2% on average."}, "notes": ["DFT took every step of the relaxation. No distortion of lower symmetry was looked for, except any that an order of spins or orbitals brings, so the crystal may be unstable against one.", "The values with spin–orbit coupling rest on a further run, with no atom moved and the spins started along c. All the others leave it out.", "The hull is built from a list of measured and predicted phases of these elements, in the same method. Most of those were relaxed by a learned potential and then loosely by DFT, which in a few left the potential's cell as it was.", "The energies of the metals with a U, and of O₂, F₂ and Cl₂, each have a shift that is fitted to measured formation enthalpies.", "A label such as Br1 counts that element's sites, in the structure's order.", "The formation energy is relative to bcc Ra, Mn's fitted energy and solid Br₂.", "Our list of phases has no other structure of this formula, so none was compared.", "Nearly all the compounds of Ra from which the hull is built are copies of like elements' compounds, so a missing competing phase is likelier than usual.", "Radium has no stable isotope, so this crystal is radioactive.", "In our tests on five chlorides and bromides, the gap in r²SCAN with a U was up to 1.5 eV too narrow.", "r²SCAN+U+rVV10 can choose the wrong magnetic order, or give one to a crystal that really has none."], "structure": {"cell": {"a": 7.03, "b": 8.354, "c": 12.628, "beta": 125.24}, "sites": [["Ra", "4e", 0.1992, 0.0994, 0.7423], ["Mn", "2a", 0, 0, 0], ["Br", "4e", 0.1253, 0.2082, 0.4567], ["Br", "4e", 0.2788, 0.6696, 0.4589], ["Br", "4e", 0.3328, 0.0138, 0.2528]], "relaxed_in": "r²SCAN+U+rVV10 (U = 1.7 eV on Mn)", "before_relaxation": {"source": "a guess, made by putting other elements into another crystal's structure, with its cell estimated from like compounds, by learned potentials and a fit to DFT's volumes", "space_group": "P2_1/c", "cell": {"a": 7.056, "b": 7.77, "c": 12.466, "beta": 123.64}, "sites": [["Ra", "4e", 0.2062, 0.105, 0.7438], ["Mn", "2a", 0, 0, 0], ["Br", "4e", 0.106, 0.2064, 0.4463], ["Br", "4e", 0.2682, 0.665, 0.4507], ["Br", "4e", 0.356, 0.0231, 0.2531]]}}, "values": {"formation_energy_eV_per_atom": -2.088, "energy_above_hull_meV_per_atom": 6, "band_gap_eV": 4.12, "gap_is_direct": false, "least_direct_gap_eV": 4.14, "density_g_per_cm3": 5.41, "volume_Å3_per_atom": 33.65, "magnetic_order": "antiferromagnetic", "kind_of_order_is_decided_in_this_method": true, "net_moment_μB_per_formula_unit": 0.0, "formation_energy_with_spin_orbit_eV_per_atom": -2.082, "band_gap_with_spin_orbit_eV": 4.07, "dimensions_of_bonding": 3, "is_polar": false, "nearest_neighbours_Å": {"Mn–Br": 2.66, "Ra–Br": 3.33}, "neighbours": {"Ra": "9 Br (8 at 3.33 to 3.47 and 1 at 3.89 Å)", "Mn": "6 Br (2 at 2.66, 2 at 2.70 and 2 at 2.75 Å) [MnBr₆ octahedron, angles 86 to 94°]", "Br1": "1 Mn at 2.75 Å and 3 Ra (1 at 3.39, 1 at 3.44 and 1 at 3.46 Å)", "Br2": "1 Mn at 2.70 Å and 3 Ra (1 at 3.33, 1 at 3.41 and 1 at 3.47 Å)", "Br3": "1 Mn at 2.66 Å and 3 Ra (1 at 3.35, 1 at 3.39 and 1 at 3.89 Å)"}, "lowest_mixture_of_other_formulas": [{"formula": "RaBr2", "space_group": "Pnma", "share_of_atoms": 0.667, "formation_energy_eV_per_atom": -2.511, "structure_is_by_analogy": true}, {"formula": "MnBr2", "space_group": "P-3m1", "share_of_atoms": 0.333, "formation_energy_eV_per_atom": -1.259, "structure_is_from": "the Materials Project"}], "energy_above_that_mixture_meV_per_atom": 6}, "notes_on_the_results": {"notes": ["Through its 9 Br, Ra shares faces with 2 Ra and 2 Mn, edges with 2 Ra and 1 Mn, and corners with 8 Ra and 1 Mn. Through its 6 Br, Mn shares faces with 4 Ra, edges with 2 Ra, and corners with 2 Ra.", "The relaxed crystal is itself among the listed phases, one built by analogy with a form of Ba₂MnBr₆.", "The spins lie 7.0 Å or more apart and hardly couple, so they would be paramagnetic at all but the lowest temperatures.", "Occupations of the d shells' natural orbitals, out of 1 for each spin, with U = 1.7 eV on Mn: Mn, majority 1.00 × 5 and minority 0.11, 0.09, 0.02 × 3.", "The band gap is indirect, from the zone-boundary point k = (0, 0.5, 0.5) to the zone-boundary point k = (0.5, 0, −1). The least direct gap lies at the zone-boundary point k = (0.5, 0, −1). Here k is in the reciprocal axes of the conventional cell."]}, "run_times": {"relaxation_and_ground_state": ["r²SCAN+U+rVV10 single point, 19 runs (spin-polarised): from 28 s (18 atoms, 24 k-points, light settings) to 2.8 min (36 atoms, 36 k-points, light settings) on 16 vCPUs, summing to 20 min.", "r²SCAN+U+rVV10 relaxation, 2 runs (18 atoms, 24 k-points, spin-polarised): 95 s (2 steps) and 6.9 min (10 steps) on 16 vCPUs (Intel Xeon).", "r²SCAN+U+rVV10 single point with band energies, 4 runs (18 atoms, spin-polarised): from 52 s (12 k-points, bands at 13 k-points) to 2.0 min (72 k-points, bands at 54 k-points) on 16 vCPUs (Intel Xeon), summing to 6.3 min.", "r²SCAN+U+rVV10+SOC single point with band energies (18 atoms, 12 k-points, bands at 13 k-points): 2.7 min on 16 vCPUs (AMD EPYC).", "Together these used 10 vCPU-hours."]}}